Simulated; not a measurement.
{"formula": "TiTaMnRu", "space_group": "F-43m", "property": "optical response and colour of a metal", "method": {"name": "r²SCAN", "program": "dft", "known_error": "In our tests on 21 metals, its reflectance near 633 nm missed the measured one by 4 percentage points in the median, but by 19 to 28 in copper, TiN and AuAl₂, and in an earlier test by 38 in VN."}, "notes": ["The spectrum is that of independent particles, without local fields or spin–orbit coupling. The free electrons' damping isn't calculated, but taken as 0.1 eV. The transitions between bands are smeared by 0.1 eV, and their lifetimes, which would smooth peaks and dips, are left out.", "A reflectance is a flat surface's at normal incidence, and the colour is that of its mirror reflection in daylight. They and ε are means over polarisations. The film is free-standing and has that mean ε, and the sunlight is AM1.5G. The sphere is far smaller than the wavelength, and a value for a range is a mean over photon energy.", "The lowest plasmon is taken as the first energy at which ε₁ rises through zero with an ε₂ under 2, or under 5 if that zero is sharp. The strongest peak of energy loss can lie far higher. Over 8 eV ε₁ often grazes zero, so the plasmon can be many eV wide, and another zero could have counted. Its energy hasn't been tested against measurement."], "values": {"unscreened_plasma_energy_of_free_electrons_eV": 3.79, "lowest_plasmon_eV": 10.68, "interband_onset_eV": null, "reflectance_percent": {"450 nm": 63, "550 nm": 62, "633 nm": 60, "650 nm": 59}, "permittivity_at_633_nm": {"ε1": 24, "ε2": 39}, "interband_ε2": {"0.5 eV": 24, "0.75 eV": 10, "1 eV": 13, "1.25 eV": 17, "1.5 eV": 25, "2 eV": 39, "3 eV": 30, "5 eV": 21}, "colour_CIELAB": {"L*": 83, "a*": -1, "b*": -1, "C*": 2}, "sunlight_absorbed_by_an_opaque_piece_percent": 43, "daylight_through_a_10_nm_film_percent": 9, "absorption_of_a_small_sphere_in_water_um2_per_um3": {"400 to 700 nm": 6.4, "700 to 1350 nm": 2.1}, "mean_interband_ε2_from_800_to_2500_nm": 16}, "structure": {"cell": {"a": 6.126}, "sites": [["Ti", "4a", 0, 0, 0], ["Ta", "4b", 0.5, 0.5, 0.5], ["Mn", "4c", 0.25, 0.25, 0.25], ["Ru", "4d", 0.75, 0.75, 0.75]], "relaxed_in": "r²SCAN", "starting_structure": "a calculated one from the Alexandria database"}, "ground_state": {"method": "r²SCAN", "program": "dft", "energy_above_hull_meV_per_atom": 57, "magnetic_order": "none"}, "notes_on_the_results": {"notes": ["The mean ε₁ first rises through zero at 0.73 eV, but with an ε₂ of 14 that is too damped to count as a plasmon. The lowest zero that is sharp, or has little loss, is the plasmon at 10.68 eV.", "Up to 8 eV, the mean ε₂ of the transitions between bands has local peaks of 44 at 2.2 eV and 22 at 4.8 eV. It is already over 1 at 0.3 eV, the lowest energy that is looked at, so no onset is given. A clear window, in which it stays under 1 just above the plasmon, is looked for only where the plasmon lies under 5 eV.", "Between 0.5 and 5 eV, a small sphere of it in water absorbs with its most prominent peak at 4.12 eV, where its cross-section for each volume is 31 μm² per μm³ and ε is −0.98 + 14i. The sphere's plasmon needs ε₁ near −3.5 and a small ε₂."]}, "run_times": {"this_property": ["r²SCAN single point with independent-particle optics (4 atoms, 1,024 k-points, 68 bands, k·p interpolation between the k-points): 25 s on 4 vCPUs (AMD EPYC)."]}}